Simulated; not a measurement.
{"formula": "Ni7GaSi2", "space_group": "I4/mmm", "property": "electric field gradients and quadrupole couplings", "method": {"name": "r²SCAN", "program": "our DFT code", "known_error": "In our tests on 74 crystals, 83 quadrupole couplings of various elements lay typically 10% from the measured ones, and within 25% four times in five, though small ones can be far off."}, "notes": ["The gradients are for atoms at rest. Vzz is the tensor's principal value of largest size. A coupling is the size of eQVzz/h, for the isotope's tabulated quadrupole moment Q (Stone, IAEA, INDC(NDS)-0833, 2021). A site's number counts its element's sites in the structure's order."], "caution": "Some of these results are doubtful; see the notes after them.", "structure": {"cell": {"a": 3.664, "c": 17.409}, "sites": [["Ni", "2a", 0, 0, 0], ["Ni", "4d", 0, 0.5, 0.25], ["Ni", "8g", 0, 0.5, 0.0973], ["Ga", "2b", 0, 0, 0.5], ["Si", "4e", 0, 0, 0.1717]], "relaxed_in": "r²SCAN", "starting_structure": "a calculated one from the Alexandria database"}, "values": {"sites": {"Ni1": {"Vzz_1e21_V_per_m2": -1.9, "asymmetry": 0.0, "isotope": "61Ni", "quadrupole_coupling_size_MHz": 7.43, "highest_NQR_line_MHz": 3.72}, "Ni2": {"Vzz_1e21_V_per_m2": -0.66, "asymmetry": 0.0, "isotope": "61Ni", "quadrupole_coupling_size_MHz": 2.57, "highest_NQR_line_MHz": 1.29}, "Ni3": {"Vzz_1e21_V_per_m2": -1.24, "asymmetry": 0.58, "isotope": "61Ni", "quadrupole_coupling_size_MHz": 4.86, "highest_NQR_line_MHz": 2.56}, "Ga": {"Vzz_1e21_V_per_m2": -1.41, "asymmetry": 0.0, "Vzz_axis": "along c", "isotope": "69Ga", "quadrupole_coupling_size_MHz": 5.81, "highest_NQR_line_MHz": 2.91}, "Si": {"Vzz_1e21_V_per_m2": 0.37, "asymmetry": 0.0}}}, "ground_state": {"method": "r²SCAN", "program": "our DFT code", "energy_above_hull_meV_per_atom": 86, "magnetic_order": "none"}, "notes_on_the_results": {"notes": ["By Löwdin's projections, Ga's p orbital along the axis of Vzz holds 0.93 electrons, and the two across it 0.88 each on average. These counts move charge from anions to cations, so they compare only between sites with like neighbours, and to about 0.03 electron. In our tests an imbalance of under 0.2 electron followed the gradient poorly.", "The gradient at Ni1, Ni2 and Ni3 is less sure than the known error says. In our repeats of gradients over 0.3 × 10²¹ V/m² that passed our other checks, our DFT code's and VASP's sizes differed by over a quarter at 17 of 48 sites of Ni and 12 of 44 of Ir, against 4% of all others.", "At Ni1, Ni2, Ni3 and Si, a coarser mesh of k-points may change the gradient by up to a quarter, or by 0.04 × 10²¹ V/m² where it is small."]}, "run_times": {"this_property": ["Our DFT code, r²SCAN single point with electric field gradients (10 atoms, 3,456 k-points): 29 s on 16 vCPUs (AMD EPYC).", "Our DFT code, r²SCAN single point with electric field gradients (10 atoms, 1,600 k-points): 53 s on 4 vCPUs (Intel Xeon).", "Our DFT code, r²SCAN single point (10 atoms, 800 k-points): 43 s on 4 vCPUs (Intel Xeon).", "Together these used 14 vCPU-minutes."]}}